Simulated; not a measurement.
{"formula": "KCo(SO4)2", "space_group": "P-1", "property": "orbital make-up of the electronic states", "method": {"name": "r²SCAN+U (U = 2.3 eV on Co), with Löwdin's projections of the states", "program": "our DFT code", "known_error": "In our tests on eleven compounds of Cr to Ni, VASP's U, which acts on other orbitals than our DFT code's, gave the d states 1 to 9 points more of the valence edge, in one made the lowest empty state another band's, and moved the d states' centre up by up to 0.4 eV and the anion's p down by up to 0.6 in the five where those were compared, while another choice of orbitals often changes a share by 10 to 60% of itself."}, "notes": ["Our DFT code projects the states on free atoms' orbitals, made orthogonal by Löwdin's method, and our own script averages over energy, so counts and shares are approximate.", "A shell's centre is the mean energy of the middle 80% of its filled states, over all its element's atoms, and its marks are the means around their 10% and 90% points. Its count includes its share of the bonds, so a formally empty shell has one too.", "What a shell has below the lowest energy that is counted, as in the 2s bands of N, O and F, is left out, so its count can be short.", "Energies are from the valence-band top, and states are counted down to −12 eV, or −17 for K 3p. A shell may have gaps between its marks, so its centre is a mean and needn't be a level. Weight in a distant band can pull a mark far out, and the centre too.", "The U lowers the filled states of the shell that it acts on and raises the empty ones, so these figures depend on its size.", "The shares of the highest filled and the lowest empty state are means over any states that are degenerate with them. Those within 0.3 eV can differ, since a flatter band nearby can outweigh that state.", "The rest of the states lies in shells that aren't named, such as most elements' outer s, or in no orbital, as between the atoms. Most metals' empty p shells aren't projected on, so their neighbours' counts and shares take in part of that weight.", "The remaining notes are on the crystal's structure and ground state.", "In our tests on oxides, the gap in r²SCAN with a U missed measured ones by 0.5 eV on average, and was about as often too wide as too narrow.", "r²SCAN+U can choose the wrong magnetic order, or give one to a crystal that really has none.", "With a U, an order of the d orbitals can distort a crystal far more than it really does."], "caution": "The crystal's structure or ground state is in some doubt; see the notes after the results.", "values": {"filled_shells": {"K 3p": {"electrons_per_atom": 6.0, "centre_eV": -10.74, "lower_mark_eV": -10.8, "upper_mark_eV": -10.7}, "Co 3d": {"electrons_per_atom": 6.7, "centre_eV": -4.82, "lower_mark_eV": -7.7, "upper_mark_eV": -1.3}, "S 3p": {"electrons_per_atom": 1.2, "centre_eV": -6.04, "lower_mark_eV": -7.7, "upper_mark_eV": -3.1}, "O 2p": {"electrons_per_atom": 4.9, "centre_eV": -2.86, "lower_mark_eV": -7.3, "upper_mark_eV": -0.3}}, "shares_within_0.3_eV_of_the_valence_band_top_percent": {"O 2p": 94, "Co 3d": 5, "the rest": 1}, "shares_within_0.3_eV_of_the_conduction_band_bottom_percent": {"Co 3d": 81, "O 2p": 18, "S 3p": 1, "the rest": 1}, "shares_of_the_highest_filled_state_percent": {"O 2p": 94, "Co 3d": 5, "the rest": 1}, "shares_of_the_lowest_empty_state_percent": {"Co 3d": 79, "O 2p": 19, "S 3p": 1, "the rest": 1}}, "structure": {"cell": {"a": 4.757, "b": 4.781, "c": 8.019, "alpha": 89.24, "beta": 88.94, "gamma": 60.63}, "sites": [["K", "1a", 0, 0, 0], ["Co", "1b", 0, 0, 0.5], ["S", "2i", 0.3308, 0.3392, 0.2885], ["O", "2i", 0.0559, 0.6457, 0.3484], ["O", "2i", 0.29, 0.0658, 0.3551], ["O", "2i", 0.3328, 0.3312, 0.1076], ["O", "2i", 0.3616, 0.6977, 0.6503]], "relaxed_in": "r²SCAN+U (U = 2.3 eV on Co)", "starting_structure": "a calculated one from the Alexandria database"}, "ground_state": {"method": "r²SCAN+U", "program": "our DFT code", "energy_above_hull_meV_per_atom": 8, "magnetic_order": "antiferromagnetic", "kind_of_order_is_decided_in_this_method": false}, "notes_on_the_results": {"notes": ["The highest energy at which K 3p holds most of the states is −10.67 eV, and the next band begins 0.50 eV above that.", "The remaining notes are on the crystal's structure and ground state.", "The crystal's relaxation began in space group P-3 with 12 atoms in the primitive cell, and didn't keep that symmetry.", "The electrons with a U may settle in several states, and this is the lowest that a search found in this cell."]}, "run_times": {"this_property": ["Our DFT code, r²SCAN+U single point with density of states (24 atoms, 72 k-points, 672-point k-mesh for the density of states, spin-polarised): 3.1 min on 16 vCPUs (Intel Xeon)."]}}